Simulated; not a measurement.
{"formula": "Fe3Ni13", "space_group": "Amm2", "property": "magnetic ground state among collinear orders", "method": {"name": "r²SCAN", "program": "dft", "known_error": "On metals of V to Ni other than oxides and halides in our tests, it told rightly whether a magnet has a net moment or is an antiferromagnet in 82 of 96, made strong magnets' net moments 14% too large on average, and gave moments to 13 of 22 that have no magnetic order. Its competing phases and elements may have used any of our builds. Put on one zero, their energies agreed within 0.13 meV per atom in nine of ten, but about one magnetic run in fifty ended in another state."}, "notes": ["The moments are spins alone, and a site's is that within a sphere whose radius is about 0.4 of its atom's shortest bond.", "A label such as Fe1 counts that element's sites, in the structure's order.", "Moments that are too large can reverse the polarisation's sign, as they do in iron.", "r²SCAN puts the magnetic metals Cr, Fe and Co too low in energy beside many of their compounds, so one that has been made can seem unstable, most of all where that element is among its competing phases.", "In our tests r²SCAN made most magnetic metals' net moments too large, a few by over half. A weak moment can be several times too large, and even a large one may not be real."], "caution": "Some of these results are doubtful; see the notes after them.", "structure": {"cell": {"a": 4.953, "b": 8.096, "c": 8.598}, "sites": [["Fe", "2a", 0, 0, 0], ["Fe", "4c", 0.2498, 0, 0.2626], ["Ni", "2a", 0, 0, 0.5106], ["Ni", "2b", 0.5, 0, 0.0099], ["Ni", "2b", 0.5, 0, 0.5107], ["Ni", "4c", 0.2515, 0, 0.7593], ["Ni", "4d", 0, 0.2492, 0.1735], ["Ni", "4e", 0.5, 0.2487, 0.1741], ["Ni", "8f", 0.2512, 0.2492, 0.4254]], "relaxed_in": "r²SCAN", "starting_structure": "a calculated one from the Alexandria database"}, "values": {"magnetic_order": "ferromagnetic", "kind_of_order_is_decided_in_this_method": true, "net_moment_μB_per_formula_unit": 18.17, "magnetisation_T": 1.23, "site_moments_μB": {"Fe1": 3.08, "Fe2": 3.01, "Ni1": 0.77, "Ni2": 0.8, "Ni3": 0.7, "Ni4": 0.77, "Ni5": 0.81, "Ni6": 0.82, "Ni7": 0.79}, "spin_polarisation_at_fermi_level_percent": -70, "list_of_orders": [{"order": "parallel spins", "energy_meV_per_magnetic_atom": 0}, {"order": "spins opposed in none of the Fe2–Fe2 pairs at 2.48 Å, none of the Fe1–Fe2 pairs at 2.57 Å, half at 4.70 Å and none at 6.46 Å", "energy_meV_per_magnetic_atom": 35}, {"order": "spins opposed in none of the Fe2–Fe2 pairs at 2.48 Å, none of the Fe1–Fe2 pairs at 2.57 Å, half at 4.70 Å and all at 6.46 Å", "energy_meV_per_magnetic_atom": 41}, {"order": "spins opposed in all of the Fe2–Fe2 pairs at 2.48 Å, half of the Fe1–Fe2 pairs at 2.57 Å, half at 4.70 Å and half at 6.46 Å", "energy_meV_per_magnetic_atom": 76}]}, "ground_state": {"method": "r²SCAN", "program": "dft", "energy_above_hull_meV_per_atom": 75}, "notes_on_the_results": {"notes": ["By their coarse meshes of k-points, the list's energies can be several meV off.", "The polarisation is averaged over about 0.1 eV, and is negative since it favours the minority spin.", "Another structure of this formula, one from Alexandria in space group P-6m2, lies 55 meV per atom below the crystal.", "This is the lowest state found from 17 collinear starts. The list's distances and energies, per Fe or Ni atom, are from rougher runs with fewer k-points, on the structure relaxed from parallel spins. With the two compared states relaxed and with the full k-points, the best other state of short period (spins opposed in none of the Fe2–Fe2 pairs at 2.48 Å, none of Fe1–Fe2 at 2.57 Å, half at 4.70 Å and all at 6.46 Å) lies 40 meV per Fe or Ni atom higher. An order that turns over less often, as with two layers up and two down, or unevenly, as with one spin in four, lies closer to parallel spins, at +35 meV per Fe or Ni atom in the rougher runs, but isn't counted as the best other state. The list leaves out further states, from +58 up."]}}